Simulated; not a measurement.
{"formula": "PtGaO4", "space_group": "I4_1md", "property": "phonon spectrum", "method": {"name": "harmonic phonons by finite displacements in r²SCAN", "program": "The DFT code for the forces and phonopy 4.13 for the interpolation, with our own scripts for the force constants and sums", "known_error": "In our tests on crystals that r²SCAN makes magnetic metals, the highest optical frequency at Γ, without any longitudinal shift, was typically 4% from the measured one and at worst 19% (12 crystals), but it gave a stable ferromagnet (hcp Co) a large imaginary mode in two programs."}, "notes": ["The force constants are from frozen waves at 4 distinct wavevectors, on a superlattice that is at least 10 Å across.", "The electrons are smeared by 0.15 eV, which weakens any anomaly that comes from the Fermi surface.", "The sums over the modes are given whether or not the crystal survives to each temperature, and leave out anharmonicity, thermal expansion, the electrons' part and the spins' part.", "The k-points can move a metal's low modes far: in our tests a denser mesh raised one by half in one metal, and made a large imaginary one real in another.", "The spectrum is that of this magnetic state, and weak moments that the real metal lacks could hide an instability.", "An instability that the Fermi surface causes between the calculated wavevectors could be missed, as could a weak one to a uniform strain.", "The Debye temperature is that of a Debye spectrum with the same mean frequency, and can lie far from the usual one, which rests on the sound waves.", "The dispersion's lines are in the reciprocal axes of the conventional cell, and run from Γ up to the wave that doubles the primitive cell. A point with * is interpolated, which is least sure for the lowest branches, and can make a real mode imaginary.", "Wavevectors q are in the reciprocal axes of the conventional cell.", "The values leave out spin–orbit coupling.", "The remaining notes are on the crystal's structure and ground state.", "Without a U, r²SCAN can turn an insulating oxide or halide with moments into a metal.", "r²SCAN can give a metal moments that are too large, or that the real one lacks, and can choose the wrong order."], "caution": "Some of these results are doubtful; see the notes after them.", "values": {"has_imaginary_modes": false, "highest_frequency_cm-1": 754, "optical_frequencies_at_gamma_cm-1": [118, 141, 141, 171, 183, 183, 240, 240, 280, 293, 293, 295, 298, 300, 342, 342, 374, 491, 491, 554, 556, 586, 586, 596, 623, 623, 629, 663, 663, 680, 734, 738, 752], "frequencies_at_zone_boundary_cm-1": {"q = (1/2, 0, 1/2)": [94, 114, 120, 161, 166, 180, 193, 197, 216, 222, 236, 252, 265, 266, 286, 289, 323, 335, 350, 368, 513, 521, 535, 555, 574, 588, 594, 597, 626, 644, 655, 673, 696, 722, 734, 754], "q = (0, 0, 1)": [96, 96, 132, 132, 158, 158, 175, 175, 246, 246, 263, 263, 291, 291, 292, 292, 320, 320, 360, 360, 486, 486, 569, 569, 571, 571, 619, 619, 619, 619, 660, 660, 705, 705, 737, 737], "q = (1/2, 1/2, 0)": [115, 115, 147, 147, 160, 160, 180, 180, 194, 194, 259, 259, 274, 274, 302, 302, 336, 336, 360, 360, 506, 506, 529, 529, 583, 583, 610, 610, 643, 643, 668, 668, 719, 719, 741, 741]}, "dispersion_cm-1": {"(ζ, 0, 0)": {"ζ = 0": [0, 0, 0, 118, 141, 141, 171, 183, 183, 240, 240, 280, 293, 293, 295, 298, 300, 342, 342, 374, 491, 491, 554, 556, 586, 586, 596, 623, 623, 629, 663, 663, 680, 734, 738, 752], "ζ = 1/2*": [57, 86, 145, 151, 157, 161, 168, 188, 194, 201, 254, 277, 286, 289, 295, 301, 311, 336, 354, 368, 488, 506, 534, 561, 577, 585, 596, 622, 622, 645, 661, 668, 701, 727, 735, 747], "ζ = 1": [96, 96, 132, 132, 158, 158, 175, 175, 246, 246, 263, 263, 291, 291, 292, 292, 320, 320, 360, 360, 486, 486, 569, 569, 571, 571, 619, 619, 619, 619, 660, 660, 705, 705, 737, 737]}, "(ζ, ζ, 0)": {"ζ = 0": [0, 0, 0, 118, 141, 141, 171, 183, 183, 240, 240, 280, 293, 293, 295, 298, 300, 342, 342, 374, 491, 491, 554, 556, 586, 586, 596, 623, 623, 629, 663, 663, 680, 734, 738, 752], "ζ = 1/4*": [61, 85, 102, 149, 150, 155, 157, 182, 187, 233, 235, 279, 283, 289, 293, 301, 316, 339, 347, 371, 493, 503, 537, 555, 568, 595, 610, 611, 627, 635, 665, 670, 694, 732, 738, 749], "ζ = 1/2": [115, 115, 147, 147, 160, 160, 180, 180, 194, 194, 259, 259, 274, 274, 302, 302, 336, 336, 360, 360, 506, 506, 529, 529, 583, 583, 610, 610, 643, 643, 668, 668, 719, 719, 741, 741]}, "(0, 0, ζ)": {"ζ = 0": [0, 0, 0, 118, 141, 141, 171, 183, 183, 240, 240, 280, 293, 293, 295, 298, 300, 342, 342, 374, 491, 491, 554, 556, 586, 586, 596, 623, 623, 629, 663, 663, 680, 734, 738, 752], "ζ = 1/2*": [91, 91, 120, 120, 166, 200, 202, 202, 211, 234, 234, 245, 256, 280, 289, 289, 292, 351, 351, 365, 513, 513, 551, 556, 556, 573, 617, 618, 627, 627, 655, 655, 690, 720, 737, 750], "ζ = 1": [96, 96, 132, 132, 158, 158, 175, 175, 246, 246, 263, 263, 291, 291, 292, 292, 320, 320, 360, 360, 486, 486, 569, 569, 571, 571, 619, 619, 619, 619, 660, 660, 705, 705, 737, 737]}}, "density_of_states": {"bin_width_cm-1": 40, "percent_of_modes": [0, 1, 4, 8, 10, 6, 8, 9, 7, 3, 0, 0, 5, 6, 8, 8, 7, 4, 8]}, "mean_frequency_cm-1": 405, "mean_frequency_by_element_cm-1": {"Pt": 211, "Ga": 220, "O": 500}, "debye_temperature_of_the_mean_frequency_K": 777, "widest_gap_cm-1": 112, "branch_groups": [{"branches": 20, "range_cm-1": [0, 374], "kinetic_energy_percent": {"O": 43, "Ga": 29, "Pt": 28}}, {"branches": 10, "range_cm-1": [486, 647], "kinetic_energy_percent": {"O": 95}}, {"branches": 2, "range_cm-1": [655, 673], "kinetic_energy_percent": {"O": 93}}, {"branches": 4, "range_cm-1": [680, 754], "kinetic_energy_percent": {"O": 98}}], "zero_point_energy_meV_per_atom": 75.4, "vibrational_free_energy_meV_per_atom": {"50 K": 75, "100 K": 74, "200 K": 67, "298 K": 53, "600 K": -23, "1000 K": -178}, "vibrational_entropy_J_per_K_mol_atoms": {"50 K": 0.7, "100 K": 3.5, "200 K": 10.3, "298 K": 16.6, "600 K": 31.0, "1000 K": 43.0}, "isochoric_heat_capacity_J_per_K_mol_atoms": {"50 K": 1.9, "100 K": 6.5, "200 K": 13.6, "298 K": 17.9, "600 K": 22.7, "1000 K": 24.1}, "isochoric_specific_heat_at_298_K_J_per_g_K": 0.327, "mean_on_site_force_constant_N_per_m": {"Pt": 730, "Ga": 236, "O": 267}, "rms_displacement_along_one_axis_at_298_K_Å": {"Pt": 0.046, "Ga": 0.062, "O": 0.07}, "rms_displacement_along_one_axis_at_0_K_Å": {"Pt": 0.023, "Ga": 0.036, "O": 0.051}, "rms_displacement_by_axis_at_298_K_Å": {"Pt": {"c": 0.043, "perpendicular to c": 0.048}, "Ga": {"c": 0.054, "perpendicular to c": 0.066}, "O": {"c": 0.06, "perpendicular to c": 0.075}}}, "structure": {"cell": {"a": 6.37, "c": 6.157}, "sites": [["Pt", "4a", 0, 0, 0], ["Ga", "4a", 0, 0, 0.4854], ["O", "8b", 0, 0.3043, 0.4951], ["O", "8b", 0, 0.3068, 0.9935]], "relaxed_in": "r²SCAN", "starting_structure": "a calculated one from the Alexandria database"}, "ground_state": {"method": "r²SCAN", "program": "dft", "energy_above_hull_meV_per_atom": 34, "magnetic_order": "ferromagnetic"}, "notes_on_the_results": {"notes": ["The zone's boundary is listed only where a wave doubles the cell. The softest mode there has 67% of its kinetic energy on Pt, 18% on Ga and 15% on O, and moves the atoms mostly perpendicular to c.", "It's calculated as a metal, without LO–TO splitting, so if the real crystal has a gap, the top of each band of modes may be too low.", "The forces are those of its calculated ferromagnetic order at 0 K.", "The remaining notes are on the crystal's structure and ground state.", "Spin–orbit coupling takes the ground state's density of states at the Fermi level from 0.14 to 0.20 per eV per atom."]}, "run_times": {"this_property": ["r²SCAN single point (12 atoms, 8×8×8 k-mesh, spin-polarised): 71 s on 4 vCPUs (AMD EPYC).", "r²SCAN single point, 49 runs (spin-polarised): from 28 s (12 atoms, 8×8×8 k-mesh) to 97 s (24 atoms, 256 k-points) on 16 vCPUs (AMD EPYC), summing to 46 min.", "phonopy, phonon spectrum and thermal properties from given force constants (12 atoms): 2 s on 4 vCPUs (AMD EPYC).", "phonopy, phonon density of states from given force constants (12 atoms): 1 s on 4 vCPUs (AMD EPYC).", "phonopy, phonon dispersion from given force constants (12 atoms): 1 s on 4 vCPUs (AMD EPYC).", "Together these used 12 vCPU-hours."]}}